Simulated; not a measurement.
{"formula": "Rb3K4AgCl8", "space_group": "C2/m", "property": "relaxed structure and formation energy", "method": {"name": "r²SCAN+rVV10", "program": "dft"}, "notes": ["The hull is built from a list of measured and predicted phases of these elements, in the same method. Most of those were relaxed by a learned potential and then loosely by DFT, which in a few left the potential's cell as it was.", "In our tests the cohesive energies of 22 transition metals missed by 0.4 eV per atom on average, and a compound carries its elements' errors in proportion.", "A label such as Rb1 counts that element's sites, in the structure's order.", "The formation energy is relative to bcc Rb, bcc K, fcc Ag and Cl₂ molecules.", "Our list of phases has no other structure of this formula, so none was compared.", "r²SCAN+rVV10 puts Cu's and Ag's filled d levels too high, so such a compound's gap is typically 1 to 2 eV too narrow, and can close."], "caution": "Some of these results are doubtful; see the notes after them.", "values": {"formation_energy_eV_per_atom": -2.044, "energy_above_hull_meV_per_atom": 43, "cohesive_energy_eV_per_atom": 3.28, "band_gap_eV": 3.73, "density_g_per_cm3": 2.72, "volume_Å3_per_atom": 30.7, "magnetic_order": "none", "dimensions_of_bonding": 3, "is_polar": false, "nearest_neighbours_Å": {"Ag–Cl": 2.86, "K–Cl": 3.06, "Rb–Cl": 3.18}, "neighbours": {"Rb1 and Rb2": "6 Cl at 3.18 to 3.21 Å [RbCl₆ octahedron, angles 80 to 100°]", "K1": "6 Cl (2 at 3.13 and 4 at 3.39 Å) [KCl₆ octahedron]", "K2 and K3": "6 Cl at 3.06 to 3.10 Å [KCl₆ octahedron, angles 80 to 100°]", "Ag": "6 Cl (4 at 2.86 and 2 at 3.17 Å) [AgCl₆ octahedron, uneven bonds]", "Cl1": "3 K (2 at 3.07 and 1 at 3.13 Å), 1 Ag at 3.17 Å and 2 Rb at 3.18 Å", "Cl2": "3 K (2 at 3.06 and 1 at 3.08 Å) and 3 Rb (2 at 3.19 and 1 at 3.21 Å)", "Cl3": "1 Ag at 2.86 Å, 3 K (1 at 3.08, 1 at 3.10 and 1 at 3.39 Å) and 2 Rb at 3.19 and 3.21 Å"}, "lowest_mixture_of_other_formulas": [{"formula": "KCl", "space_group": "Fm-3m", "share_of_atoms": 0.5, "formation_energy_eV_per_atom": -2.288, "structure_is_from": "the Materials Project"}, {"formula": "Rb2AgCl3", "space_group": "Pnma", "share_of_atoms": 0.375, "formation_energy_eV_per_atom": -1.755, "structure_is_from": "the Materials Project"}, {"formula": "RbCl", "space_group": "Pm-3m", "share_of_atoms": 0.125, "formation_energy_eV_per_atom": -2.282, "structure_is_from": "the Materials Project"}], "energy_above_that_mixture_meV_per_atom": 43}, "structure": {"cell": {"a": 15.325, "b": 8.85, "c": 8.817, "beta": 124.77}, "sites": [["Rb", "2a", 0, 0, 0], ["Rb", "4e", 0.25, 0.25, 0], ["K", "2c", 0, 0, 0.5], ["K", "2d", 0, 0.5, 0.5], ["K", "4f", 0.25, 0.25, 0.5], ["Ag", "2b", 0, 0.5, 0], ["Cl", "4i", 0.2483, 0, 0.7389], ["Cl", "4i", 0.255, 0, 0.265], ["Cl", "8j", 0.0045, 0.2753, 0.2379]], "relaxed_in": "r²SCAN+rVV10", "before_relaxation": {"source": "a calculated one from the Alexandria database", "space_group": "C2/m", "cell": {"a": 15.825, "b": 9.033, "c": 8.982, "beta": 124.25}, "sites": [["Rb", "2a", 0, 0, 0], ["Rb", "4e", 0.25, 0.25, 0], ["K", "2c", 0, 0, 0.5], ["K", "2d", 0, 0.5, 0.5], ["K", "4f", 0.25, 0.25, 0.5], ["Ag", "2b", 0, 0.5, 0], ["Cl", "4i", 0.2323, 0, 0.7234], ["Cl", "4i", 0.2541, 0, 0.2632], ["Cl", "8j", 0.0036, 0.2804, 0.2311]]}}, "notes_on_the_results": {"notes": ["DFT reaches this structure both by itself and after a learned potential has taken the relaxation's first steps. No distortion of lower symmetry was looked for, except any that an order of spins or orbitals brings, so the crystal may be unstable against one.", "The RbCl in the mixture lies 5 meV per atom below its usual form, which is in space group Fm-3m (COD 9009736).", "No moments survive from a start with parallel spins.", "Whether the band gap is direct is left open, since the calculated cell is nearly 4 copies of a smaller one, whose bands it folds together."], "on_the_method": {"known_error": "On compounds with a large volume per atom in our tests, it missed measured formation enthalpies by 0.06 eV per atom and volumes by 1.7% on average. Its competing phases and elements may have used any of our builds. Put on one zero, their energies agreed within 0.13 meV per atom in nine of ten, but about one magnetic run in fifty ended in another state."}}, "run_times": {"relaxation_and_ground_state": ["The learned potential PET-MAD, first guess at the structure, which DFT may not use (16 atoms): 20 s on 4 vCPUs (Intel Xeon).", "r²SCAN+rVV10 single point (16 atoms, 24 k-points, spin-polarised): 13 s on 16 vCPUs (Intel Xeon).", "r²SCAN+rVV10 single point (16 atoms, 16 k-points, spin-polarised): 29 s on 4 vCPUs (Intel Xeon).", "r²SCAN+rVV10 relaxation, 3 runs (16 atoms): from 10 s (24 k-points, 5 steps) to 14 s (72 k-points, 2 steps) on 16 vCPUs (Intel Xeon), summing to 36 s.", "r²SCAN+rVV10 single point with band energies, 2 runs (16 atoms, 24 k-points): 6 s (bands at 11 k-points) and 17 s (bands at 65 k-points) on 16 vCPUs (Intel Xeon).", "Together these used 22 vCPU-minutes."]}}